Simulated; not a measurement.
{"material": "amorphous SiO₂/largely crystalline HfO₂ with an oxide layer of 50% Sr and 50% Ta", "family": "dipole layers between amorphous silica and largely crystalline hafnia", "design": {"dopant": "Ta", "codopant": "Sr", "share": 50}, "added_cations_1e14_per_cm2": {"Sr": 3.63, "Ta": 3.63}, "method": "Learned potentials made this structure. NEP89 quenched the two films, and PET-MAD relaxed them, and then, with every mass set to 25 u, melted the middle of the stack at 5000 K, held it at 3200 K for 4.5 ps, cooled it to 1400 K in 9 ps and then to 100 K, and relaxed it. r²SCAN at 500 eV (PAW, Γ point, dipole correction) then relaxed it for up to 12 steps, towards 0.12 eV/Å. Atoms tagged 0 stayed where the potentials put them, and those tagged 2 moved as one body. The undoped stacks' and crystalline oxides' values were calculated beforehand in the DFT code, with the same PAW files. A threshold shift is the vacuum step of a blank, which is the same stack with a layer of HfO₂, less this stack's.", "check_against_measurements": "This method missed its check: for six elements, differences between mean shifts were 0.32 V off, where 0.25 was allowed and predicting no change gives 0.44. That supports a large change's direction, and not its size. The other quantities are unchecked. Measured with Sr alone, in other stacks: the most negative of five caps of unknown dose (Kirsch et al., Applied Physics Letters, 2008), whose shifts were 0.25 to 0.6 V in size (Sivasubramani et al., VLSI Symposium 2007).", "limits": "There is no silicon channel, gate metal or fixed charge, and the layer was put at the interface by hand. The potentials have no explicit long-range electrostatics. PET-MAD's energies favour large dipoles more than r²SCAN's do, so it probably exaggerates differences between layers. The slab's free faces can set its gap. The melt's height is fixed by an assumed volume for each oxide, which the added thickness mostly repeats.", "note": "This is one small glass. Its step scatters from glass to glass by 0.6 to 1.2 V, depending on the layer, so only the mean of many is a prediction. A state's shares are as the DFT code divides it among the atoms, and another division would give other shares.", "zero_of_the_shifts": "The blank only adds HfO₂ to HfO₂, which should shift nothing, yet its vacuum step lies 0.26 ± 0.05 V from that of the stack with no layer, for an unknown cause. So the zero of these shifts is unsure by about that much, and those from the blank were mostly more negative than the measured ones.", "threshold_shift_of_all_cells_V": {"mean": -0.627, "standard_error": 0.074, "cells": 128, "mean_from_the_stack_with_no_layer": -0.362}, "r2SCAN": {"vacuum_step_hafnia_less_silica_eV": -0.808, "slab_gap_eV": 3.253, "highest_filled_state_shares": {"O": 0.94, "Si": 0.04, "Hf": 0.0, "Sr": 0.01, "Ta": 0.0}, "lowest_empty_state_shares": {"O": 0.36, "Si": 0.02, "Hf": 0.04, "Sr": 0.0, "Ta": 0.58}, "threshold_shift_V": -0.609, "largest_force_left_eV_per_angstrom": 0.11, "dopants": {"Sr": {"effective_coordination_number": 5.41, "oxygen_bond_angstrom": 2.532, "share_of_its_oxygens_on_Si": 0.67, "share_of_its_oxygens_on_Hf": 0.24}, "Ta": {"effective_coordination_number": 4.76, "oxygen_bond_angstrom": 1.919, "share_of_its_oxygens_on_Si": 0.5, "share_of_its_oxygens_on_Hf": 0.45}}, "Si_O_Si_bridges": 40, "oxygens_on_one_Si": 16, "O_O_bonds": 0}, "structure_from_the_learned_potentials": {"cell_angstrom": [10.5, 10.5, 30.0], "elements": "O O O O O O Si O O O O O Si Si O O Si O O Si O O Si Si O O O Si O Si Si O O O O O Si O O O Si O O Si Si Si O Si Si Si Si Si O O Si Si O O O O O Si O O Si O O O O O O O Hf O Hf Hf O Hf Hf Hf O Hf O O O O O O O Hf Hf O Hf Hf O O O O Hf O O O Hf O O O O Hf O O O O O Hf O O O Hf Hf Hf O Hf O O O Hf Hf O O O O O O O O O O Hf Hf O O O Hf O O O O O O Sr O O Sr O O O O Sr Sr O O Ta Ta Ta O Ta", "tags": "1101110100001111010000111111010101100110101000101111100111111001100000012111212122221221212121112122112121121112211121111222212211221222212111221111111111111111111111", "positions_angstrom": [[9.302, 4.81, 10.245], [3.633, 9.118, 13.099], [5.738, 10.232, 6.561], [6.577, 5.285, 15.382], [1.581, 5.787, 17.015], [4.158, 0.236, 10.95], [6.43, 6.566, 7.79], [0.774, 5.112, 11.849], [1.25, 0.537, 7.674], [0.655, 1.933, 5.554], [3.642, 8.702, 7.0], [6.142, 5.999, 9.311], [5.442, 4.046, 11.655], [4.89, 6.482, 10.301], [10.065, 1.295, 9.362], [4.015, 1.158, 13.427], [0.728, 7.141, 8.19], [2.194, 1.73, 9.808], [9.621, 7.134, 5.644], [8.644, 1.46, 8.529], [10.139, 5.967, 7.948], [3.02, 0.403, 5.881], [6.892, 5.242, 13.8], [7.44, 10.318, 13.414], [2.78, 4.306, 13.312], [6.405, 0.432, 12.329], [8.227, 9.012, 12.862], [1.844, 5.553, 13.036], [0.461, 9.756, 5.449], [2.968, 10.423, 13.907], [0.999, 1.764, 8.711], [4.43, 4.995, 10.818], [2.16, 6.698, 7.538], [0.628, 6.957, 9.868], [6.976, 4.209, 11.184], [4.944, 6.432, 7.075], [1.363, 0.512, 6.058], [7.922, 2.566, 9.48], [2.948, 10.242, 15.458], [7.773, 0.113, 8.303], [3.101, 0.242, 9.742], [8.379, 9.39, 6.132], [8.589, 0.868, 13.787], [7.14, 9.61, 7.189], [4.124, 10.233, 6.939], [3.674, 7.267, 7.71], [4.976, 2.54, 11.496], [10.28, 2.947, 6.539], [10.264, 5.944, 10.876], [8.56, 7.442, 13.135], [3.949, 7.545, 12.975], [8.367, 3.535, 10.726], [7.367, 8.037, 16.375], [0.056, 8.493, 7.595], [9.87, 8.713, 6.142], [4.923, 1.041, 12.094], [7.13, 6.685, 13.13], [1.158, 5.985, 14.431], [5.578, 4.468, 13.234], [9.334, 7.152, 14.488], [9.124, 2.748, 11.929], [9.252, 5.818, 6.592], [8.962, 2.128, 7.077], [4.978, 7.336, 11.682], [7.521, 1.951, 17.018], [9.746, 4.379, 5.948], [3.961, 7.389, 9.305], [6.796, 8.162, 7.853], [7.65, 5.815, 6.997], [4.055, 0.388, 8.432], [0.745, 3.134, 7.854], [2.074, 9.567, 9.834], [5.219, 6.719, 23.021], [10.443, 4.552, 18.939], [4.911, 0.361, 18.864], [8.86, 5.791, 19.244], [5.218, 2.835, 24.494], [6.934, 8.518, 20.411], [3.468, 4.131, 24.124], [1.648, 0.501, 19.345], [1.719, 2.836, 24.497], [6.97, 9.382, 24.122], [10.469, 0.352, 22.736], [6.968, 2.881, 22.54], [7.064, 7.241, 18.875], [5.221, 8.087, 24.492], [5.218, 0.027, 24.546], [3.164, 9.743, 18.804], [3.467, 2.88, 22.54], [1.69, 5.711, 19.095], [3.469, 9.381, 24.122], [8.708, 9.531, 20.645], [6.966, 4.131, 24.124], [10.488, 3.179, 20.426], [5.113, 9.526, 20.442], [1.774, 4.231, 20.596], [3.469, 0.353, 22.733], [6.951, 4.891, 18.476], [8.717, 6.717, 23.022], [10.472, 8.132, 22.536], [1.671, 9.564, 20.817], [8.679, 1.721, 20.874], [10.469, 9.379, 24.123], [1.747, 1.756, 20.925], [3.47, 5.604, 22.735], [7.773, 2.363, 18.583], [5.373, 1.712, 20.562], [1.718, 6.717, 23.02], [7.012, 10.066, 18.855], [10.498, 7.054, 18.979], [5.134, 9.426, 17.299], [8.719, 8.086, 24.493], [8.718, 0.028, 24.551], [7.014, 3.122, 20.39], [3.347, 1.751, 18.851], [3.508, 4.54, 18.808], [10.47, 2.879, 22.542], [8.892, 0.496, 19.186], [10.467, 8.393, 20.455], [3.51, 3.132, 20.339], [4.212, 6.887, 14.4], [5.22, 1.468, 23.022], [3.47, 8.13, 22.538], [1.718, 5.277, 24.547], [5.218, 5.277, 24.549], [5.064, 5.818, 19.219], [1.718, 1.467, 23.024], [8.72, 2.836, 24.497], [8.642, 4.295, 20.646], [5.32, 4.253, 20.556], [8.715, 5.277, 24.55], [6.967, 5.603, 22.735], [1.693, 6.983, 20.892], [6.972, 8.132, 22.537], [1.718, 8.086, 24.491], [6.971, 0.355, 22.734], [1.72, 0.027, 24.55], [3.357, 8.402, 20.456], [10.468, 4.131, 24.126], [3.353, 7.073, 18.969], [5.209, 7.029, 20.868], [8.726, 7.011, 20.895], [8.721, 1.469, 23.025], [10.466, 5.604, 22.736], [6.601, 10.06, 14.784], [9.49, 7.05, 11.816], [1.602, 0.229, 13.094], [8.397, 0.509, 16.993], [0.018, 9.806, 18.9], [0.988, 8.906, 11.721], [5.096, 6.31, 17.203], [5.999, 1.336, 17.057], [1.574, 2.477, 12.316], [0.639, 8.229, 16.278], [8.964, 5.984, 17.045], [8.297, 4.492, 13.667], [2.5, 6.92, 12.393], [3.744, 4.798, 15.515], [3.14, 8.223, 16.564], [8.012, 2.805, 15.768], [0.184, 2.89, 14.319], [8.971, 2.728, 13.977], [0.11, 6.596, 15.957], [6.79, 9.796, 16.64], [0.057, 1.804, 18.956], [6.978, 6.26, 16.938]]}, "structure_after_r2SCAN": {"cell_angstrom": [10.5, 10.5, 30.0], "elements": "O O O O O O Si O O O O O Si Si O O Si O O Si O O Si Si O O O Si O Si Si O O O O O Si O O O Si O O Si Si Si O Si Si Si Si Si O O Si Si O O O O O Si O O Si O O O O O O O Hf O Hf Hf O Hf Hf Hf O Hf O O O O O O O Hf Hf O Hf Hf O O O O Hf O O O Hf O O O O Hf O O O O O Hf O O O Hf Hf Hf O Hf O O O Hf Hf O O O O O O O O O O Hf Hf O O O Hf O O O O O O Sr O O Sr O O O O Sr Sr O O Ta Ta Ta O Ta", "tags": "1101110100001111010000111111010101100110101000101111100111111001100000012111212122221221212121112122112121121112211121111222212211221222212111221111111111111111111111", "positions_angstrom": [[9.32, 4.845, 10.226], [3.595, 9.143, 13.078], [5.738, 10.232, 6.561], [6.707, 5.34, 15.339], [1.755, 5.872, 16.913], [4.183, 0.273, 10.943], [6.43, 6.566, 7.79], [0.849, 5.124, 11.79], [1.25, 0.537, 7.674], [0.655, 1.933, 5.554], [3.642, 8.702, 7.0], [6.142, 5.999, 9.311], [5.474, 4.083, 11.66], [4.914, 6.519, 10.3], [10.068, 1.285, 9.349], [4.112, 1.164, 13.43], [0.728, 7.141, 8.19], [2.207, 1.743, 9.791], [9.621, 7.134, 5.644], [8.644, 1.46, 8.529], [10.139, 5.967, 7.948], [3.02, 0.403, 5.881], [6.988, 5.29, 13.759], [7.516, 10.371, 13.332], [2.864, 4.338, 13.266], [6.469, 0.486, 12.258], [8.295, 9.065, 12.763], [1.93, 5.578, 12.963], [0.461, 9.756, 5.449], [3.013, 10.485, 13.903], [0.999, 1.764, 8.711], [4.455, 5.047, 10.849], [2.16, 6.698, 7.538], [0.66, 6.97, 9.851], [6.997, 4.216, 11.157], [4.944, 6.432, 7.075], [1.363, 0.512, 6.058], [7.937, 2.588, 9.46], [3.0, 10.328, 15.453], [7.773, 0.113, 8.303], [3.112, 0.257, 9.748], [8.379, 9.39, 6.132], [8.658, 0.926, 13.714], [7.14, 9.61, 7.189], [4.124, 10.233, 6.939], [3.674, 7.267, 7.71], [4.972, 2.589, 11.498], [10.28, 2.947, 6.539], [10.305, 5.958, 10.858], [8.627, 7.504, 13.095], [4.008, 7.594, 12.926], [8.396, 3.562, 10.695], [7.56, 8.103, 16.33], [0.056, 8.493, 7.595], [9.87, 8.713, 6.142], [4.971, 1.078, 12.071], [7.2, 6.739, 13.094], [1.233, 6.06, 14.329], [5.656, 4.514, 13.229], [9.413, 7.252, 14.449], [9.188, 2.774, 11.869], [9.252, 5.818, 6.592], [8.962, 2.128, 7.077], [5.058, 7.422, 11.645], [7.683, 2.02, 16.955], [9.746, 4.379, 5.948], [3.961, 7.389, 9.305], [6.796, 8.162, 7.853], [7.65, 5.815, 6.997], [4.055, 0.388, 8.432], [0.745, 3.134, 7.854], [2.082, 9.587, 9.855], [5.414, 6.792, 22.928], [10.634, 4.606, 18.855], [5.097, 0.413, 18.782], [9.047, 5.843, 19.165], [5.414, 2.908, 24.401], [7.132, 8.576, 20.325], [3.664, 4.204, 24.031], [1.833, 0.554, 19.255], [1.914, 2.908, 24.404], [7.165, 9.455, 24.029], [10.664, 0.425, 22.643], [7.164, 2.954, 22.447], [7.275, 7.291, 18.801], [5.416, 8.16, 24.399], [5.414, 0.1, 24.453], [3.348, 9.79, 18.718], [3.662, 2.953, 22.446], [1.875, 5.766, 19.009], [3.664, 9.454, 24.029], [8.897, 9.603, 20.56], [7.162, 4.204, 24.031], [10.672, 3.233, 20.336], [5.306, 9.588, 20.35], [1.963, 4.297, 20.506], [3.664, 0.426, 22.639], [7.127, 4.946, 18.405], [8.912, 6.79, 22.929], [10.668, 8.205, 22.442], [1.859, 9.634, 20.729], [8.874, 1.786, 20.78], [10.664, 9.452, 24.03], [1.934, 1.823, 20.83], [3.665, 5.677, 22.642], [7.97, 2.434, 18.507], [5.572, 1.778, 20.472], [1.914, 6.79, 22.927], [7.206, 10.095, 18.755], [10.681, 7.112, 18.878], [5.303, 9.498, 17.206], [8.914, 8.159, 24.4], [8.914, 0.101, 24.458], [7.195, 3.193, 20.313], [3.538, 1.796, 18.791], [3.693, 4.589, 18.72], [10.665, 2.952, 22.449], [9.079, 0.552, 19.099], [10.652, 8.454, 20.357], [3.695, 3.191, 20.256], [4.306, 6.946, 14.344], [5.415, 1.541, 22.928], [3.665, 8.203, 22.444], [1.914, 5.35, 24.454], [5.414, 5.35, 24.456], [5.239, 5.873, 19.144], [1.914, 1.54, 22.931], [8.915, 2.91, 24.404], [8.828, 4.36, 20.563], [5.501, 4.32, 20.484], [8.91, 5.35, 24.457], [7.163, 5.676, 22.641], [1.879, 7.051, 20.791], [7.168, 8.205, 22.443], [1.914, 8.159, 24.398], [7.166, 0.428, 22.641], [1.915, 0.1, 24.456], [3.546, 8.468, 20.365], [10.663, 4.204, 24.033], [3.538, 7.126, 18.887], [5.403, 7.1, 20.774], [8.923, 7.083, 20.802], [8.916, 1.542, 22.932], [10.662, 5.676, 22.643], [6.697, 10.072, 14.7], [9.556, 7.069, 11.798], [1.66, 0.314, 13.08], [8.561, 0.587, 16.893], [0.2, 9.858, 18.806], [1.065, 8.92, 11.788], [5.274, 6.387, 17.145], [6.166, 1.399, 17.011], [1.655, 2.522, 12.264], [0.786, 8.31, 16.18], [9.139, 6.024, 16.971], [8.385, 4.538, 13.574], [2.607, 6.92, 12.302], [3.863, 4.86, 15.445], [3.296, 8.28, 16.5], [8.118, 2.88, 15.688], [0.283, 2.955, 14.251], [9.072, 2.781, 13.908], [0.254, 6.675, 15.888], [6.964, 9.856, 16.56], [0.24, 1.859, 18.874], [7.151, 6.328, 16.88]]}, "run_times": ["melt and quench of 2 cells with the learned potential PET-MAD, 64 runs (166 atoms): 3,141 to 6,192 s each on 4 vCPUs (AMD EPYC).", "r²SCAN relaxation, 128 runs (166 atoms): 117 to 1,399 s each on 16 vCPUs (AMD EPYC, Intel Xeon).", "HSE06 single point, 4 runs (166 atoms): 472 to 750 s each on 16 vCPUs (AMD EPYC, Intel Xeon)."]}